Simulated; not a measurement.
{"material": "Hf0.25Zr0.75O2 with Gd on 6.25% of the cation sites and compensating vacancies on 1.56% of the O sites, stress-free", "series": ["Fluorite oxides with 2 Gd on cation sites and 1 anion vacancy, in a cell of 32 formula units, stress-free: the host changes", "Hf0.25Zr0.75O2 with 2 X on cation sites and 1 anion vacancy, in a cell of 32 formula units, stress-free: the element X changes", "Hf0.25Zr0.75O2 with 2n Gd on cation sites and n anion vacancies, in a cell of 32 formula units, stress-free: the number n changes"], "method": "Plane-wave PAW DFT in our DFT code, with static nuclei, in a neutral periodic cell of 32 formula units, Zr23Hf7Gd2O63. Structures were searched with the learned potential PET-MAD, which also proposed the steps, and relaxed on r²SCAN+rVV10's forces at the k-point (¼, ¼, ¼). Values in r²SCAN, PBEsol and LDA are each relaxed again in that functional, on its own lattice, and HSE06's are single points on the r²SCAN+rVV10 structures. Energies, gaps and charges are taken on four k-points that include Γ, after a search for lower electronic states, which also tries spin in the main method, and in the others if the gap is narrow. A gap is between the last filled and the first empty level there, a defect's included. The smooth cutoff is centred at 570 eV, or 510 eV in HSE06. The cell's edges are free and its angles held, but for the monoclinic phase's own. The polar phase's long axis is a, its polar and spacer layers alternate along b, and its polar axis is c. Space groups are those of the pure oxides. Each phase was tested for a plateau by relaxing its atoms further, towards 0.001 eV/Å, and then its cell if they moved, and any fall of over 0.5 meV per formula unit was kept. The cations are in one fixed quasi-random arrangement. The 4f shell of Gd is held in the core. Coordinations are Hoppe's effective ones, with their weighted bond lengths. PET-MAD tried each compensating vacancy or guest anion on each site in turn, separately in each stress-free phase. The search for the tetragonal phase leans against forms in which Hf and Zr lose their eighth bond, and of two searches for a sevenfold phase, one that keeps it whole is preferred to one that half collapses. Two cells' levels are lined up by the mean electrostatic potential at their O atoms. There is no vibrational, surface or interface energy.", "known_errors": ["The checks against measurements give mean differences, for r²SCAN+rVV10 unless another method is named. Our marks were set beforehand. A value's is in brackets, and changes between compositions or stresses have to be within 50% of their size, with 80% going the right way.", "The polar phase's lattice constants, against measured ones of HfO2 with Ce, Y or Zr and of ZrO2: 0.6% off on 16 values (mark 1%). This met our marks.", "The HSE06 gap, against a film of Hf0.5Zr0.5O2: 6% too high on 1 value (mark 10%). This met our marks.", "The tetragonal phase's energy over the monoclinic's at 0 K, against the heats of that change in hot HfO2 and ZrO2: 28% too high on 2 values (mark 30%); the change is 98% off. This missed our marks.", "Whether the dopants with which one lab found a high remanent polarisation (Y, La, Sr, Ba, Nd, Sm and Er) favour polar over monoclinic HfO2, at 6.25%, more than those with a low one (Al, Ga, In, Mg, Co and Ni): 42 of 42 pairs go the right way. This met our marks. The order within either group wasn't tested.", "Which way HfO2's phases move with more Y, Sr, Ba, Mg or Ce, against experiment: 5 of 6 go the right way. This met our marks. The wrong one is Mg's.", "Other dopants weren't checked, nor the effects of vacancies or strain.", "VASP's r²SCAN+rVV10 differs by 6% on 23 energies (of 36 meV per formula unit on average).", "In undoped crystals, on 33 energies (of 47 meV per formula unit on average), the differences from the RPA are 6% for r²SCAN+rVV10, 33% for r²SCAN, 13% for PBEsol, 35% for LDA and 50% for HSE06.", "A doped cell's stress-free phases are searched twice, the second time harder. So a lower form may remain.", "Another quasi-random arrangement of the dopants changed 84 energies between phases by 24% on average, and 28 meV per formula unit at most."], "energy_over_the_polar_phase_meV_per_formula_unit": {"monoclinic (P2₁/c)": {"r²SCAN+rVV10": -24.4, "r²SCAN": -42.3, "PBEsol": -43.4, "LDA": -28.9, "HSE06": -56.4, "methods_agree_on_the_sign": "yes"}, "antipolar orthorhombic (Pbca)": {"r²SCAN+rVV10": -10.7, "r²SCAN": -7.2, "PBEsol": -8.3, "LDA": -10.1, "HSE06": -4.7, "methods_agree_on_the_sign": "yes"}, "tetragonal (P4₂/nmc)": {"r²SCAN+rVV10": 7.6, "r²SCAN": 12.1, "PBEsol": 6.4, "LDA": -10.3, "HSE06": 10.7, "methods_agree_on_the_sign": "no"}}, "lowest_of_these": {"r²SCAN+rVV10": "monoclinic", "r²SCAN": "monoclinic", "PBEsol": "monoclinic", "LDA": "monoclinic", "HSE06": "monoclinic"}, "r²SCAN+rVV10_over_the_polar_phase_in_two_other_quasi_random_arrangements_searched_once_meV_per_formula_unit": [{"monoclinic": -25.3, "antipolar": -13.1, "tetragonal": 3.6}, {"monoclinic": -25.9, "antipolar": -11.4, "tetragonal": 2.0}], "changes": {"from": "Hf0.25Zr0.75O2, stress-free", "the monoclinic (P2₁/c) phase's energy over the polar phase's, in meV per formula unit": {"r²SCAN+rVV10": 12.0, "r²SCAN": 10.6, "PBEsol": 11.1, "LDA": 12.8, "HSE06": 7.5, "methods_agree_on_the_sign": "yes"}, "the antipolar orthorhombic (Pbca) phase's energy over the polar phase's, in meV per formula unit": {"r²SCAN+rVV10": 4.6, "r²SCAN": 4.3, "PBEsol": 4.3, "LDA": 4.4, "HSE06": 4.3, "methods_agree_on_the_sign": "yes"}, "the tetragonal (P4₂/nmc) phase's energy over the polar phase's, in meV per formula unit": {"r²SCAN+rVV10": -32.7, "r²SCAN": -31.2, "PBEsol": -31.8, "LDA": -34.9, "HSE06": -32.1, "methods_agree_on_the_sign": "yes"}, "the polar phase's gap, in eV": {"r²SCAN+rVV10": -0.71, "r²SCAN": -0.63, "PBEsol": -0.57, "LDA": -0.62, "HSE06": -0.74, "methods_agree_on_the_sign": "yes"}, "the polar phase's last filled and first empty levels, in eV": {"HSE06": [-0.01, -0.74]}}, "phases": {"polar orthorhombic (Pca2₁)": {"search": "PET-MAD relaxed 91 starts, of which 91 kept this phase, and r²SCAN+rVV10 refined 18.", "r²SCAN+rVV10": {"a_b_c_A": [5.279, 5.069, 5.105], "volume_per_cation_site_A3": 34.15, "by_element": {"Gd": {"coordination": 6.4, "bond_A": 2.296, "bader_charge_e": 2.2}, "Zr": {"coordination": 6.7, "bond_A": 2.145, "bader_charge_e": 2.69}, "Hf": {"coordination": 6.6, "bond_A": 2.126, "bader_charge_e": 2.72}, "O": {"coordination": 3.4, "bond_A": 2.145, "bader_charge_e": -1.35}}, "mean_anion_shifts_from_fluorite_A": {"tetragonal_along_a": 0.347, "polar_along_c": 0.274, "antipolar_along_c": 0.269}, "rms_shift_from_the_pure_phase_A": 0.1}, "r²SCAN": {"a_b_c_A": [5.294, 5.081, 5.12]}, "PBEsol": {"a_b_c_A": [5.266, 5.061, 5.095]}, "LDA": {"a_b_c_A": [5.221, 5.025, 5.054]}, "gap_eV": {"r²SCAN+rVV10": 3.78, "r²SCAN": 3.85, "PBEsol": 3.38, "LDA": 3.35, "HSE06": 4.88}, "lowest_sites_found": [{"what": "anion vacancy", "bonded_sites": ["Gd", "Hf", "Zr"], "nearest_dopant_A": 2.0}]}, "monoclinic (P2₁/c)": {"search": "PET-MAD relaxed 91 starts, of which 91 kept this phase, and r²SCAN+rVV10 refined 17.", "r²SCAN+rVV10": {"a_b_c_A": [5.325, 5.165, 5.223], "angles_deg": [90.0, 90.0, 99.1], "volume_per_cation_site_A3": 35.46, "by_element": {"Gd": {"coordination": 6.8, "bond_A": 2.296, "bader_charge_e": 2.2}, "Zr": {"coordination": 6.6, "bond_A": 2.138, "bader_charge_e": 2.68}, "Hf": {"coordination": 6.6, "bond_A": 2.125, "bader_charge_e": 2.72}, "O": {"coordination": 3.4, "bond_A": 2.142, "bader_charge_e": -1.35}}}, "r²SCAN": {"a_b_c_A": [5.353, 5.184, 5.224], "angles_deg": [90.0, 90.0, 99.3]}, "PBEsol": {"a_b_c_A": [5.321, 5.161, 5.211], "angles_deg": [90.0, 90.0, 99.5]}, "LDA": {"a_b_c_A": [5.269, 5.118, 5.178], "angles_deg": [90.0, 90.0, 99.4]}, "gap_eV": {"r²SCAN+rVV10": 4.14, "r²SCAN": 4.18, "PBEsol": 3.67, "LDA": 3.64, "HSE06": 5.25}, "last_filled_and_first_empty_levels'_shifts_from_the_polar_phase_eV": {"HSE06": [0.04, 0.41]}, "lowest_sites_found": [{"what": "anion vacancy", "bonded_sites": ["Hf", "Zr", "Zr"], "nearest_dopant_A": 3.6}]}, "antipolar orthorhombic (Pbca)": {"search": "PET-MAD relaxed 91 starts, of which 91 kept this phase, and r²SCAN+rVV10 refined 18.", "r²SCAN+rVV10": {"a_b_c_A": [5.268, 5.042, 5.107], "volume_per_cation_site_A3": 33.92, "by_element": {"Gd": {"coordination": 6.4, "bond_A": 2.293, "bader_charge_e": 2.19}, "Zr": {"coordination": 6.7, "bond_A": 2.148, "bader_charge_e": 2.69}, "Hf": {"coordination": 6.7, "bond_A": 2.13, "bader_charge_e": 2.72}, "O": {"coordination": 3.4, "bond_A": 2.147, "bader_charge_e": -1.35}}}, "r²SCAN": {"a_b_c_A": [5.278, 5.057, 5.122]}, "PBEsol": {"a_b_c_A": [5.257, 5.035, 5.097]}, "LDA": {"a_b_c_A": [5.218, 4.997, 5.055]}, "gap_eV": {"r²SCAN+rVV10": 3.93, "r²SCAN": 4.0, "PBEsol": 3.51, "LDA": 3.47, "HSE06": 5.02}, "last_filled_and_first_empty_levels'_shifts_from_the_polar_phase_eV": {"HSE06": [-0.1, 0.05]}, "lowest_sites_found": [{"what": "anion vacancy", "bonded_sites": ["Gd", "Hf", "Zr"], "nearest_dopant_A": 2.0}]}, "tetragonal (P4₂/nmc)": {"search": "PET-MAD relaxed 91 starts, of which 91 kept this phase, and r²SCAN+rVV10 refined 18.", "r²SCAN+rVV10": {"a_b_c_A": [5.183, 5.1, 5.108], "volume_per_cation_site_A3": 33.75, "by_element": {"Gd": {"coordination": 7.8, "bond_A": 2.351, "bader_charge_e": 2.22}, "Zr": {"coordination": 6.7, "bond_A": 2.155, "bader_charge_e": 2.69}, "Hf": {"coordination": 6.5, "bond_A": 2.131, "bader_charge_e": 2.73}, "O": {"coordination": 3.4, "bond_A": 2.159, "bader_charge_e": -1.36}}, "rms_shift_from_the_pure_phase_A": 0.16, "share_of_Hf_and_Zr_with_eight_bonds_of_those_that_vacancies_allow": 0.91}, "r²SCAN": {"a_b_c_A": [5.209, 5.115, 5.12]}, "PBEsol": {"a_b_c_A": [5.163, 5.089, 5.098]}, "LDA": {"a_b_c_A": [5.092, 5.046, 5.062]}, "gap_eV": {"r²SCAN+rVV10": 4.53, "r²SCAN": 4.56, "PBEsol": 3.98, "LDA": 3.99, "HSE06": 5.67}, "last_filled_and_first_empty_levels'_shifts_from_the_polar_phase_eV": {"HSE06": [-0.06, 0.73]}, "lowest_sites_found": [{"what": "anion vacancy", "bonded_sites": ["Hf", "Zr", "Zr", "Zr"], "nearest_dopant_A": 4.3}]}, "non-polar orthorhombic (Pbcn)": {"search": "PET-MAD relaxed 163 starts, of which 112 kept this phase, and r²SCAN+rVV10 refined 18.", "not_found": "In r²SCAN+rVV10 it relaxed to a structure nearer to the tetragonal phase. It ended 0.16 Å rms from the pure tetragonal phase, with 0 atoms over 0.7 Å from its sites, and 10% of the way to the antipolar phase. That end lies at +8.2 meV per formula unit from the polar phase."}}, "r²SCAN+rVV10_structure_of_the_polar_phase": {"cell_A": [[10.558, 0.0, 0.0], [0.0, 10.137, 0.0], [0.0, 0.0, 10.209]], "fractional_positions": {"Gd": "0.0110 0.0049 0.0026; 0.2384 0.5085 0.2559", "Zr": "0.0148 0.0090 0.4990; 0.9820 0.2449 0.2513; 0.0143 0.5092 0.0001; 0.0147 0.5095 0.5034; 0.9857 0.7412 0.2502; 0.9831 0.7396 0.7492; 0.2353 0.0126 0.2544; 0.2327 0.0053 0.7451; 0.2602 0.2328 0.9821; 0.2637 0.2401 0.5031; 0.2343 0.5087 0.7501; 0.2658 0.7418 0.9982; 0.5159 0.0089 0.0016; 0.5164 0.0063 0.5030; 0.5124 0.5117 0.4957; 0.4852 0.7454 0.2485; 0.4850 0.7415 0.7497; 0.7398 0.0079 0.2495; 0.7664 0.2421 0.5025; 0.7327 0.5117 0.2491; 0.7318 0.5077 0.7478; 0.7663 0.7386 0.9955; 0.7656 0.7432 0.5006", "Hf": "0.9808 0.2418 0.7511; 0.2659 0.7444 0.5025; 0.5019 0.2365 0.2583; 0.4855 0.2416 0.7518; 0.5144 0.5096 0.9963; 0.7336 0.0092 0.7515; 0.7644 0.2439 0.0004", "O": "0.1442 0.1545 0.1293; 0.1160 0.1483 0.3762; 0.1310 0.1446 0.6238; 0.1212 0.1504 0.8666; 0.0628 0.4073 0.1781; 0.1757 0.4068 0.4475; 0.0638 0.4118 0.6899; 0.1889 0.4131 0.9429; 0.1283 0.6556 0.1221; 0.1160 0.6478 0.3798; 0.1354 0.6444 0.6256; 0.1160 0.6398 0.8731; 0.0702 0.9143 0.2024; 0.1883 0.9163 0.4388; 0.0653 0.9090 0.6798; 0.1908 0.9053 0.9204; 0.3864 0.1412 0.1259; 0.3718 0.1110 0.3753; 0.3861 0.1092 0.6250; 0.3683 0.1006 0.8724; 0.4140 0.3563 0.3994; 0.3169 0.3382 0.6817; 0.4286 0.3430 0.9266; 0.3887 0.6121 0.1215; 0.3716 0.6210 0.3810; 0.3823 0.6050 0.6260; 0.3669 0.6067 0.8741; 0.3220 0.8528 0.1726; 0.4323 0.8472 0.4276; 0.3199 0.8406 0.6768; 0.4388 0.8401 0.9291; 0.6379 0.1446 0.1279; 0.6199 0.1423 0.3803; 0.6352 0.1444 0.6297; 0.6127 0.1450 0.8786; 0.5501 0.4079 0.1725; 0.6720 0.4030 0.4216; 0.5646 0.4054 0.6717; 0.6784 0.4077 0.9264; 0.6336 0.6428 0.1242; 0.6156 0.6450 0.3744; 0.6315 0.6425 0.6231; 0.6162 0.6432 0.8734; 0.5676 0.9152 0.1815; 0.6838 0.9088 0.4285; 0.5675 0.9096 0.6803; 0.6838 0.9125 0.9307; 0.8785 0.1172 0.1320; 0.8660 0.1066 0.3791; 0.8837 0.1060 0.6267; 0.8576 0.1140 0.8713; 0.8100 0.3466 0.1774; 0.9274 0.3443 0.4293; 0.8173 0.3422 0.6779; 0.9338 0.3381 0.9317; 0.8818 0.6069 0.1243; 0.8639 0.6064 0.3741; 0.8816 0.6066 0.6249; 0.8637 0.5969 0.8733; 0.8216 0.8451 0.1727; 0.9328 0.8397 0.4323; 0.8144 0.8418 0.6798; 0.9290 0.8252 0.9230"}}, "run_times": ["one phase's search with PET-MAD, and its r²SCAN+rVV10 relaxations in our DFT code, 20 runs (95 atoms): 625 to 4,316 s each on 8 vCPUs (AMD EPYC, AMD EPYC 9755, Intel Xeon).", "tighter r²SCAN+rVV10 relaxations of the phases in our DFT code, 12 runs (95 atoms): 51 to 119 s each on 8 vCPUs (AMD EPYC 9755, Intel Xeon 6975P-C).", "r²SCAN+rVV10 single points in our DFT code, with a search for lower electronic states and Bader charges (95 atoms): 1,999 s on 8 vCPUs (AMD EPYC 9755).", "the phases, bands and saddle relaxed again in r²SCAN, in our DFT code, with steps from PET-MAD (95 atoms): 2,164 s on 8 vCPUs (AMD EPYC 9755).", "tighter r²SCAN relaxations of the phases in our DFT code (95 atoms): 256 s on 8 vCPUs (AMD EPYC 9755).", "r²SCAN single points in our DFT code, with a search for lower electronic states (95 atoms): 770 s on 8 vCPUs (AMD EPYC 9755).", "the phases, bands and saddle relaxed again in PBEsol, in our DFT code, with steps from PET-MAD (95 atoms): 1,175 s on 8 vCPUs (AMD EPYC 9755).", "tighter PBEsol relaxations of the phases in our DFT code (95 atoms): 179 s on 8 vCPUs (AMD EPYC 9755).", "PBEsol single points in our DFT code, with a search for lower electronic states (95 atoms): 468 s on 8 vCPUs (AMD EPYC 9755).", "the phases, bands and saddle relaxed again in LDA, in our DFT code, with steps from PET-MAD (95 atoms): 2,564 s on 8 vCPUs (AMD EPYC 9755).", "tighter LDA relaxations of the phases in our DFT code (95 atoms): 161 s on 8 vCPUs (AMD EPYC 9755).", "LDA single points in our DFT code, with a search for lower electronic states (95 atoms): 422 s on 8 vCPUs (AMD EPYC 9755).", "HSE06 single points in our DFT code, with a search for lower electronic states (95 atoms): 66 s on one H100.", "r²SCAN+rVV10 single points in our DFT code, with a search for lower electronic states, 2 runs (95 atoms): 290 to 293 s each on 8 vCPUs (AMD EPYC 9755)."]}